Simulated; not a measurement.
{"material": "amorphous SiO₂/largely crystalline HfO₂ with an oxide layer of 75% V and 25% Tc", "family": "dipole layers between amorphous silica and largely crystalline hafnia", "design": {"dopant": "Tc", "codopant": "V", "share": 75}, "added_cations_1e14_per_cm2": {"Tc": 1.81, "V": 5.44}, "method": "Learned potentials made this structure. NEP89 quenched the two films, and PET-MAD relaxed them, and then, with every mass set to 25 u, melted the middle of the stack at 5000 K, held it at 3200 K for 4.5 ps, cooled it to 1400 K in 9 ps and then to 100 K, and relaxed it. r²SCAN at 500 eV (PAW, Γ point, dipole correction) then relaxed it for up to 12 steps, towards 0.12 eV/Å. Atoms tagged 0 stayed where the potentials put them, and those tagged 2 moved as one body. The undoped stacks' and crystalline oxides' values were calculated beforehand in the DFT code, with the same PAW files. A threshold shift is the vacuum step of a blank, which is the same stack with a layer of HfO₂, less this stack's. In trials with Tc alone, no chain of bonds joined the silica to the hafnia in 8 of 11 cells. The shift of such a cell is that of two separate faces with the oxide between them, and not of a bonded gate stack.", "check_against_measurements": "This method missed its check: for six elements, differences between mean shifts were 0.32 V off, where 0.25 was allowed and predicting no change gives 0.44. That supports a large change's direction, and not its size. The other quantities are unchecked. No measured shift was compared for Tc. No measured shift was compared for V.", "limits": "There is no silicon channel, gate metal or fixed charge, and the layer was put at the interface by hand. The potentials have no explicit long-range electrostatics. PET-MAD's energies favour large dipoles more than r²SCAN's do, so it probably exaggerates differences between layers. The slab's free faces can set its gap. The melt's height is fixed by an assumed volume for each oxide, which the added thickness mostly repeats.", "note": "This is one small glass. Its step scatters from glass to glass by 0.6 to 1.2 V, depending on the layer, so only the mean of many is a prediction. A state's shares are as the DFT code divides it among the atoms, and another division would give other shares.", "zero_of_the_shifts": "The blank only adds HfO₂ to HfO₂, which should shift nothing, yet its vacuum step lies 0.26 ± 0.05 V from that of the stack with no layer, for an unknown cause. So the zero of these shifts is unsure by about that much, and those from the blank were mostly more negative than the measured ones. This layer's mean shift is negative from the blank and positive from the stack with no layer, so the calculation doesn't show which way it moves a threshold.", "r2SCAN": {"vacuum_step_hafnia_less_silica_eV": -2.593, "slab_gap_eV": 1.487, "highest_filled_state_shares": {"O": 0.96, "Si": 0.03, "Hf": 0.0, "V": 0.01, "Tc": 0.0}, "lowest_empty_state_shares": {"O": 0.24, "Si": 0.0, "Hf": 0.03, "V": 0.74, "Tc": 0.0}, "threshold_shift_V": 1.49, "largest_force_left_eV_per_angstrom": 0.25, "dopants": {"Tc": {"effective_coordination_number": 3.75, "oxygen_bond_angstrom": 1.717, "share_of_its_oxygens_on_Si": 0.0, "share_of_its_oxygens_on_Hf": 0.25}, "V": {"effective_coordination_number": 3.81, "oxygen_bond_angstrom": 1.729, "share_of_its_oxygens_on_Si": 0.22, "share_of_its_oxygens_on_Hf": 0.61}}, "Si_O_Si_bridges": 44, "oxygens_on_one_Si": 8, "O_O_bonds": 0}, "structure_from_the_learned_potentials": {"cell_angstrom": [10.5, 10.5, 30.0], "elements": "O Si O Si O O Si Si O Si O Si O O O O Si O O O O Si Si O O O Si O O O O O Si O O O O Si O O O O Si O O Si Si Si O O O Si O O Si O O O O O O Si Si O O O O O Si Si Si Si O O O O O Hf O Hf O Hf O O O O Hf O O O Hf O O O Hf Hf O O O O O Hf O O O Hf O O O O O Hf Hf Hf Hf Hf Hf O O Hf O O O O Hf Hf O Hf O O Hf O Hf O O O O Hf Hf Hf O O O O V V O O O O O V V Tc O O V O O O O O O O V O O O O Tc O O O O", "tags": "110001111000001110101000011001101010100010010100000011001001111111111100121211121111221212211211111221221222122112122122212212122222111122121211111111111111111111111111111111", "positions_angstrom": [[9.942, 8.884, 15.569], [6.449, 2.274, 10.884], [5.775, 4.204, 5.279], [0.482, 7.724, 5.923], [7.397, 4.171, 7.289], [3.01, 3.508, 9.586], [5.544, 8.778, 10.794], [5.839, 8.342, 13.76], [6.817, 3.61, 11.766], [7.151, 4.893, 5.842], [1.87, 5.605, 8.158], [2.647, 4.184, 8.168], [4.549, 8.046, 6.18], [10.038, 4.964, 7.154], [6.822, 2.555, 9.332], [7.412, 5.14, 9.875], [6.67, 6.496, 9.403], [0.224, 9.252, 5.378], [7.875, 7.507, 9.046], [6.677, 8.81, 7.293], [4.869, 1.947, 10.953], [1.114, 0.074, 5.831], [10.056, 5.0, 5.523], [2.691, 8.866, 8.084], [0.391, 0.531, 7.199], [1.187, 5.06, 11.839], [2.243, 4.067, 12.566], [0.072, 7.45, 7.498], [1.223, 1.496, 5.05], [10.381, 6.007, 9.745], [10.095, 0.507, 11.95], [8.544, 4.627, 5.018], [2.765, 9.686, 9.533], [0.797, 4.043, 5.042], [2.473, 2.626, 11.82], [3.434, 2.932, 5.334], [6.524, 9.644, 9.779], [5.918, 7.465, 6.812], [4.088, 4.281, 7.433], [10.306, 6.548, 5.04], [5.011, 6.96, 13.483], [8.363, 1.619, 7.384], [0.286, 5.98, 8.179], [9.227, 3.14, 11.001], [2.669, 10.062, 5.884], [8.13, 4.379, 11.149], [9.507, 0.617, 8.006], [7.537, 9.067, 8.639], [5.611, 6.534, 8.104], [2.092, 7.518, 5.871], [8.942, 9.605, 8.111], [4.738, 3.371, 6.236], [7.581, 1.168, 11.317], [9.744, 1.159, 9.503], [7.131, 2.637, 7.774], [1.788, 3.089, 7.296], [9.022, 5.508, 11.908], [5.706, 2.26, 7.007], [6.842, 6.506, 5.874], [5.813, 4.554, 14.43], [4.014, 9.103, 10.373], [9.169, 1.486, 10.99], [4.522, 5.528, 13.981], [5.817, 7.181, 10.612], [3.672, 4.82, 12.793], [1.34, 9.375, 10.261], [5.812, 9.148, 12.344], [2.878, 0.835, 9.655], [3.31, 2.183, 10.487], [10.477, 6.061, 11.389], [1.808, 2.898, 5.658], [3.081, 8.616, 6.518], [1.404, 0.769, 18.852], [1.97, 9.042, 24.978], [0.046, 6.089, 19.504], [5.47, 9.04, 24.974], [0.544, 4.848, 16.106], [0.166, 7.377, 20.98], [5.756, 7.004, 16.917], [3.721, 2.643, 24.54], [0.286, 3.954, 18.546], [0.216, 0.991, 20.619], [9.004, 0.132, 21.382], [1.444, 9.93, 14.042], [3.723, 4.112, 23.149], [7.222, 4.111, 23.158], [5.622, 3.878, 19.469], [1.979, 6.599, 24.922], [5.419, 5.445, 21.348], [0.22, 4.115, 23.161], [7.219, 2.638, 24.544], [1.591, 2.261, 16.414], [5.484, 7.802, 20.369], [8.969, 6.598, 24.929], [3.563, 6.546, 20.663], [0.032, 4.247, 20.571], [5.402, 0.135, 21.294], [9.047, 5.475, 21.412], [7.12, 10.052, 19.847], [1.974, 3.791, 24.97], [7.224, 1.386, 22.958], [3.802, 1.296, 20.865], [3.728, 6.64, 22.964], [0.212, 1.389, 22.963], [0.675, 7.176, 17.413], [5.473, 5.229, 23.446], [0.218, 9.361, 23.164], [7.223, 6.639, 22.967], [6.97, 2.246, 18.849], [3.718, 9.36, 23.157], [8.968, 3.79, 24.978], [4.117, 6.086, 17.329], [6.748, 8.634, 16.251], [3.721, 7.891, 24.55], [2.07, 9.187, 18.869], [0.22, 7.894, 24.557], [8.97, 5.23, 23.453], [1.619, 7.354, 14.85], [5.471, 1.346, 24.91], [7.22, 7.891, 24.554], [3.719, 1.385, 22.958], [0.132, 9.171, 19.755], [7.222, 9.358, 23.159], [5.471, 6.596, 24.923], [1.956, 2.677, 18.456], [0.218, 2.642, 24.548], [2.68, 4.309, 17.302], [5.471, 10.474, 23.441], [0.222, 6.641, 22.972], [8.968, 9.042, 24.982], [1.968, 10.478, 23.446], [5.467, 3.788, 24.97], [7.212, 6.433, 20.831], [8.643, 7.97, 20.654], [4.082, 5.237, 19.25], [7.171, 5.117, 19.434], [1.968, 1.35, 24.914], [8.968, 10.478, 23.447], [7.437, 1.476, 20.749], [1.973, 5.231, 23.448], [1.817, 5.433, 21.295], [8.966, 1.347, 24.921], [3.765, 10.133, 19.556], [5.678, 2.614, 21.034], [5.524, 3.479, 15.791], [10.496, 9.28, 11.387], [1.716, 3.699, 14.066], [3.253, 7.487, 18.598], [1.412, 2.74, 20.515], [8.36, 8.525, 18.03], [8.807, 5.841, 17.221], [2.342, 3.553, 15.703], [7.975, 1.463, 17.417], [10.435, 5.637, 17.503], [6.66, 2.348, 16.076], [3.639, 5.56, 15.363], [8.774, 9.361, 19.35], [3.944, 2.773, 15.458], [9.244, 2.634, 20.734], [9.194, 9.045, 10.559], [5.601, 9.294, 18.04], [3.813, 2.492, 19.221], [7.294, 8.01, 14.427], [5.238, 9.167, 15.041], [5.44, 9.395, 19.652], [2.078, 8.009, 20.75], [1.981, 9.408, 16.859], [9.103, 0.583, 18.87], [0.234, 7.566, 12.004], [1.115, 8.89, 15.334], [5.393, 4.284, 17.312], [7.628, 0.022, 16.595], [1.999, 0.296, 21.38], [9.178, 2.27, 16.792]]}, "structure_after_r2SCAN": {"cell_angstrom": [10.5, 10.5, 30.0], "elements": "O Si O Si O O Si Si O Si O Si O O O O Si O O O O Si Si O O O Si O O O O O Si O O O O Si O O O O Si O O Si Si Si O O O Si O O Si O O O O O O Si Si O O O O O Si Si Si Si O O O O O Hf O Hf O Hf O O O O Hf O O O Hf O O O Hf Hf O O O O O Hf O O O Hf O O O O O Hf Hf Hf Hf Hf Hf O O Hf O O O O Hf Hf O Hf O O Hf O Hf O O O O Hf Hf Hf O O O O V V O O O O O V V Tc O O V O O O O O O O V O O O O Tc O O O O", "tags": "110001111000001110101000011001101010100010010100000011001001111111111100121211121111221212211211111221221222122112122122212212122222111122121211111111111111111111111111111111", "positions_angstrom": [[9.138, 8.461, 15.548], [6.42, 2.262, 10.872], [5.775, 4.204, 5.279], [0.482, 7.724, 5.923], [7.397, 4.171, 7.289], [3.021, 3.515, 9.592], [5.5, 8.774, 10.749], [5.461, 8.13, 13.615], [6.77, 3.603, 11.764], [7.151, 4.893, 5.842], [1.87, 5.605, 8.158], [2.647, 4.184, 8.168], [4.549, 8.046, 6.18], [10.038, 4.964, 7.154], [6.799, 2.553, 9.328], [7.357, 5.131, 9.867], [6.657, 6.499, 9.396], [0.224, 9.252, 5.378], [7.868, 7.517, 9.074], [6.677, 8.81, 7.293], [4.832, 1.931, 10.948], [1.114, 0.074, 5.831], [10.056, 5.0, 5.523], [2.691, 8.866, 8.084], [0.391, 0.531, 7.199], [1.005, 4.885, 11.731], [1.979, 3.811, 12.396], [0.072, 7.45, 7.498], [1.223, 1.496, 5.05], [10.297, 5.96, 9.704], [10.13, 0.621, 11.947], [8.544, 4.627, 5.018], [2.731, 9.684, 9.509], [0.797, 4.043, 5.042], [2.297, 2.393, 11.669], [3.434, 2.932, 5.334], [6.516, 9.645, 9.783], [5.918, 7.465, 6.812], [4.088, 4.281, 7.433], [10.306, 6.548, 5.04], [4.594, 6.816, 13.17], [8.363, 1.619, 7.384], [0.286, 5.98, 8.179], [9.178, 3.164, 10.973], [2.669, 10.062, 5.884], [8.076, 4.384, 11.136], [9.507, 0.617, 8.006], [7.537, 9.067, 8.639], [5.611, 6.534, 8.104], [2.092, 7.518, 5.871], [8.942, 9.605, 8.111], [4.738, 3.371, 6.236], [7.564, 1.171, 11.31], [9.723, 1.164, 9.498], [7.131, 2.637, 7.774], [1.788, 3.089, 7.296], [8.937, 5.535, 11.9], [5.706, 2.26, 7.007], [6.842, 6.506, 5.874], [5.429, 4.487, 14.356], [3.974, 9.104, 10.358], [9.156, 1.508, 10.98], [4.131, 5.43, 13.806], [5.792, 7.185, 10.591], [3.403, 4.528, 12.693], [1.336, 9.456, 10.326], [5.688, 9.086, 12.331], [2.919, 0.82, 9.495], [3.294, 2.125, 10.392], [10.402, 6.026, 11.332], [1.808, 2.898, 5.658], [3.081, 8.616, 6.518], [0.624, 0.294, 18.56], [1.169, 8.57, 24.716], [-0.784, 5.668, 19.286], [4.669, 8.568, 24.712], [-0.38, 4.381, 15.855], [-0.64, 6.944, 20.738], [5.195, 6.642, 16.893], [2.92, 2.171, 24.278], [-0.301, 3.577, 18.294], [-0.543, 0.552, 20.354], [8.238, -0.328, 21.136], [0.48, 9.407, 13.702], [2.922, 3.64, 22.887], [6.421, 3.639, 22.896], [4.826, 3.423, 19.215], [1.178, 6.127, 24.661], [4.62, 4.964, 21.074], [-0.581, 3.643, 22.9], [6.419, 2.166, 24.283], [1.238, 1.512, 16.055], [4.719, 7.342, 20.096], [8.169, 6.126, 24.668], [2.8, 6.08, 20.381], [-0.67, 3.817, 20.322], [4.478, -0.384, 21.058], [8.255, 4.991, 21.152], [6.304, 9.655, 19.692], [1.173, 3.319, 24.708], [6.423, 0.914, 22.697], [2.951, 0.842, 20.584], [2.928, 6.168, 22.702], [-0.588, 0.917, 22.702], [0.043, 6.709, 17.187], [4.672, 4.757, 23.184], [-0.583, 8.889, 22.902], [6.422, 6.167, 22.706], [6.306, 1.866, 18.575], [2.918, 8.888, 22.896], [8.167, 3.318, 24.716], [3.524, 5.767, 17.074], [6.18, 8.265, 16.158], [2.921, 7.419, 24.289], [1.291, 8.706, 18.576], [-0.581, 7.422, 24.296], [8.169, 4.758, 23.192], [0.652, 6.862, 14.603], [4.67, 0.874, 24.648], [6.419, 7.419, 24.292], [2.918, 0.913, 22.696], [-0.652, 8.732, 19.533], [6.421, 8.886, 22.898], [4.671, 6.124, 24.662], [1.204, 2.161, 18.078], [-0.582, 2.17, 24.286], [2.049, 3.772, 16.782], [4.67, 10.002, 23.179], [-0.579, 6.169, 22.71], [8.167, 8.57, 24.72], [1.168, 10.006, 23.185], [4.667, 3.316, 24.709], [6.432, 5.973, 20.573], [7.839, 7.538, 20.481], [3.26, 4.772, 18.954], [6.366, 4.668, 19.181], [1.168, 0.878, 24.653], [8.168, 10.006, 23.186], [6.733, 1.09, 20.472], [1.172, 4.759, 23.186], [1.056, 4.94, 21.041], [8.165, 0.875, 24.659], [2.946, 9.699, 19.259], [4.913, 2.114, 20.731], [5.167, 3.239, 15.529], [10.537, 9.31, 11.525], [1.33, 3.371, 13.866], [2.59, 7.114, 18.326], [0.682, 2.252, 20.223], [7.613, 8.147, 17.895], [8.053, 5.503, 17.055], [2.006, 2.82, 15.354], [7.391, 1.15, 17.174], [9.685, 5.212, 17.245], [6.426, 2.221, 15.81], [3.198, 5.584, 15.117], [7.989, 8.966, 19.24], [3.686, 2.367, 15.065], [8.522, 2.206, 20.499], [9.19, 9.077, 10.759], [4.867, 8.978, 17.817], [3.028, 2.034, 18.905], [6.802, 7.612, 14.395], [4.767, 8.886, 14.89], [4.629, 8.97, 19.423], [1.288, 7.511, 20.425], [1.257, 8.93, 16.517], [8.324, 0.178, 18.753], [0.318, 7.481, 11.907], [0.26, 8.412, 15.096], [4.744, 3.9, 17.048], [7.02, -0.298, 16.416], [1.208, -0.197, 21.122], [8.824, 1.722, 16.776]]}, "run_times": ["melt and quench of 2 cells with the learned potential PET-MAD, 64 runs (174 atoms): 2,580 to 5,944 s each on 4 vCPUs (AMD EPYC, Intel Xeon).", "r²SCAN relaxation, 127 runs (174 atoms): 127 to 1,290 s each on 16 vCPUs (AMD EPYC, Intel Xeon).", "HSE06 single point, 4 runs (174 atoms): 1,443 to 2,003 s each on 16 vCPUs (Intel Xeon)."]}